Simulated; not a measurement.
{"formula": "LaPtAgAl2", "space_group": "P4/nmm", "property": "optical response and colour of a metal", "method": {"name": "r²SCAN", "program": "dft", "known_error": "In our tests on 21 metals, its reflectance near 633 nm missed the measured one by 4 percentage points in the median, but by 19 to 28 in copper, TiN and AuAl₂, and in an earlier test by 38 in VN."}, "notes": ["The spectrum is that of independent particles, without local fields or spin–orbit coupling. The free electrons' damping isn't calculated, but taken as 0.1 eV. The transitions between bands are smeared by 0.1 eV, and their lifetimes, which would smooth peaks and dips, are left out.", "A reflectance is a flat surface's at normal incidence, and the colour is that of its mirror reflection in daylight. They and ε are means over polarisations. The film is free-standing and has that mean ε, and the sunlight is AM1.5G. The sphere is far smaller than the wavelength, and a value for a range is a mean over photon energy.", "r²SCAN puts the filled d bands of Ag too high, so any transitions from them begin too low, in a true metal by some tenths of an eV. r²SCAN misplaces the f levels of La, so the transitions from or to them are unreliable.", "The lowest plasmon is taken as the first energy at which ε₁ rises through zero with an ε₂ under 2, or under 5 if that zero is sharp. The strongest peak of energy loss can lie far higher. Over 8 eV ε₁ often grazes zero, so the plasmon can be many eV wide, and another zero could have counted. Its energy hasn't been tested against measurement."], "values": {"unscreened_plasma_energy_of_free_electrons_eV": 4.42, "least_unscreened_plasma_energy_over_polarisations_eV": 2.87, "polarisation_of_plasmon_and_onset": "across c", "lowest_plasmon_eV": 12.86, "interband_onset_eV": null, "reflectance_percent": {"450 nm": 55, "550 nm": 55, "633 nm": 59, "650 nm": 61}, "permittivity_at_633_nm": {"ε1": -6.6, "ε2": 13}, "interband_ε2": {"0.5 eV": 74, "0.75 eV": 51, "1 eV": 29, "1.25 eV": 23, "1.5 eV": 22, "2 eV": 13, "3 eV": 6.2, "5 eV": 8.3}, "plasmonic_quality_−ε1/ε2_at_633_nm": 0.5, "colour_CIELAB": {"L*": 79, "a*": 4, "b*": 2, "C*": 4}, "sunlight_absorbed_by_an_opaque_piece_percent": 36, "daylight_through_a_10_nm_film_percent": 34, "width_of_hyperbolic_range_eV": 0.0, "absorption_of_a_small_sphere_in_water_um2_per_um3": {"400 to 700 nm": 26, "700 to 1350 nm": 5.4}, "mean_interband_ε2_from_800_to_2500_nm": 37}, "structure": {"origin_choice": 2, "cell": {"a": 4.391, "c": 10.593}, "sites": [["La", "2c", 0.25, 0.25, 0.2602], ["Pt", "2c", 0.25, 0.25, 0.6248], ["Ag", "2a", 0.75, 0.25, 0], ["Al", "2b", 0.75, 0.25, 0.5], ["Al", "2c", 0.25, 0.25, 0.8585]], "relaxed_in": "r²SCAN", "starting_structure": "a guess, made by putting other elements into another crystal's structure, and relaxing or resizing it with learned potentials"}, "ground_state": {"method": "r²SCAN", "program": "dft", "energy_above_hull_meV_per_atom": 3, "magnetic_order": "none"}, "notes_on_the_results": {"notes": ["The free electrons' plasma energy is 4.42 eV (5.0 across c and 2.9 along c). The plasmon is given for light polarised across c, where the crystal conducts best. That polarisation's ε₁ first rises through zero at 3.47 eV, but with an ε₂ of 5.8 that is too damped to count as a plasmon. The lowest zero that is sharp, or has little loss, is the plasmon at 12.86 eV.", "Up to 8 eV, the mean ε₂ of the transitions between bands has a local peak of 9.1 at 5.3 eV. For light polarised across c, the ε₂ of the transitions between bands is already over 1 at 0.3 eV, the lowest energy that is looked at, so no onset is given. A clear window, in which it stays under 1 just above the plasmon, is looked for only where the plasmon lies under 5 eV.", "At 633 nm, by axis, ε is −4.9 + 13i across c and −10 + 13i along c. Depending on the polarisation, it reflects 56% across c and 66% along c, a contrast of 10 points.", "Between 0.5 and 5 eV, a small sphere of it in water absorbs with its most prominent peak at 3.07 eV, where its cross-section for each volume is 53 μm² per μm³ and ε is −2.2 + 5.6i. The sphere's plasmon needs ε₁ near −3.5 and a small ε₂.", "From 3.48 eV to 3.71 eV, ε₁ is negative for one polarisation and positive for another. But to count as hyperbolic it has to be larger in size than ε₂ in both, and no such range is 0.05 eV wide. Within that stretch it comes nearest at 3.55 eV, where ε is 0.51 + 5.6i across c and −0.58 + 7.1i along c."]}, "run_times": {"this_property": ["r²SCAN single point with independent-particle optics (10 atoms, 294 k-points, 93 empty bands, k·p interpolation between the k-points): 19 min on 4 vCPUs (AMD EPYC)."]}}